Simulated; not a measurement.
{"formula": "LaCuZnAs2", "space_group": "P3m1", "property": "electronic permittivity and Born charges", "method": {"name": "HSE06 perturbation theory, with the ions held, on the structure from r²SCAN", "program": "dft", "known_error": "In our tests of HSE06 on 19 crystals without moments, the electronic permittivity was typically 2% from the measured one, and at worst 35% too low."}, "notes": ["The indices and the reflectance, at normal incidence, hold well below the gap and above the vibrations, and the polarisability is by Clausius and Mossotti's relation. A single permittivity is a mean over directions, and the single index and the reflectance follow from the mean electronic permittivity. The principal indices are listed lowest first, and the birefringence is their spread.", "Tensors have x along a and y in the plane of a and b, and a Born tensor is that of the atom at its site's listed position, with a row for each direction of the field. An element's sites are numbered in the structure's order.", "The structure's stability wasn't tested in HSE06."], "caution": "Some of these results are doubtful; see the notes after them.", "values": {"electronic_permittivity": 15.2, "refractive_index": 3.9, "principal_refractive_indices": [3.829, 3.829, 4.026], "birefringence": 0.197, "reflectance_below_the_gap": 0.35, "electronic_polarisability_Å3_per_formula_unit": 20.8, "electronic_permittivity_tensor": [[14.7, 0, 0], [0, 14.7, 0], [0, 0, 16.2]], "born_charges_e": [{"site": "La", "mean": 4.31, "tensor": [[4.13, 0, 0], [0, 4.13, 0], [0, 0, 4.67]]}, {"site": "Cu", "mean": 0.59, "tensor": [[0.53, 0, 0], [0, 0.53, 0], [0, 0, 0.7]]}, {"site": "Zn", "mean": 2.19, "tensor": [[2.04, 0, 0], [0, 2.04, 0], [0, 0, 2.49]]}, {"site": "As1", "mean": -3.71, "tensor": [[-3.64, 0, 0], [0, -3.64, 0], [0, 0, -3.86]]}, {"site": "As2", "mean": -3.38, "tensor": [[-3.06, 0, 0], [0, -3.06, 0], [0, 0, -4.01]]}]}, "structure": {"cell": {"a": 4.194, "c": 6.946}, "sites": [["La", "1a", 0, 0, 0], ["Cu", "1b", "1/3", "2/3", 0.3428], ["Zn", "1c", "2/3", "1/3", 0.6093], ["As", "1b", "1/3", "2/3", 0.7192], ["As", "1c", "2/3", "1/3", 0.2527]], "relaxed_in": "r²SCAN", "starting_structure": "a guess, made by putting other elements into another crystal's structure, and relaxing or resizing it with learned potentials"}, "ground_state": {"method": "r²SCAN", "program": "dft", "energy_above_hull_meV_per_atom": 2, "magnetic_order": "none"}, "notes_on_the_results": {"notes": ["Those differ slightly, which adds to the error of any difference between the runs, and can by itself fail a check.", "The field's first k-mesh was too coarse, so HSE06's response is from a finer one.", "Where the gap without exact exchange is narrow or closed, as it is here, HSE06's electronic permittivity can be far off.", "The remaining notes are on the crystal's structure and ground state.", "In r²SCAN, a gap as narrow as this crystal's is often half the real one, or less."]}, "run_times": {"this_property": ["HSE06 single point (5 atoms, 108 k-points): 16 s on 16 vCPUs (AMD EPYC).", "HSE06 DFPT permittivity and Born charges with their ground state (5 atoms, 108 k-points): 7.0 min on 16 vCPUs (AMD EPYC).", "r²SCAN DFPT permittivity and Born charges with their ground state (5 atoms, 108 k-points): 61 s on 4 vCPUs (AMD EPYC).", "r²SCAN DFPT permittivity and Born charges with their ground state (5 atoms, 450 k-points, 1,176-point k-mesh for the density and further k-points of its own for the field's response): 32 s on 16 vCPUs (AMD EPYC).", "HSE06 DFPT permittivity and Born charges with their ground state (5 atoms, 375 k-points, further k-points of its own for the field's response): 2.2 min on 32 vCPUs (AMD EPYC).", "Together these used 3.3 vCPU-hours."]}}